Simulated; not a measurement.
{"title": "Selective deposition: binding and first reactions of HBpin [pinacolborane] on bare Mo(110)", "notation": "A star marks what is bound to the surface. pin is pinacolato.", "series": [{"series": "Selective deposition: HBpin [pinacolborane] on each surface", "what_changes": "the surface"}, {"series": "Selective deposition: each inhibitor on bare Mo(110)", "what_changes": "the inhibitor"}], "method": {"slab": "The slab was cut from the bulk crystal, with 4 atomic layers. The lowest 2 are held at the bulk's places. For this record DFT relaxed all but the 32 held atoms of the slab's 64 (Mo₆₄), in a periodic cell of 10.89 by 10.89 Å at 109° (1.12 nm²) that is 27.5 Å high.", "dft": "Plane-wave PAW DFT, with a cutoff of 540 eV (around which the plane waves fade out), a 3×3 mesh of k-points centred on Γ, Gaussian smearing of 0.2 eV and a dipole correction. Each gas is one molecule in a box, at the same cutoff. Structures were converged on r²SCAN+rVV10's own forces, to 0.03 eV/Å unless a doubt says otherwise, by our optimiser, in which a learned potential only chooses the next point. Each energy is then a single point with a search for lower electronic states, magnetic ones included. The values in optB88-vdW, rev-vdW-DF2 and RPBE are such single points on r²SCAN+rVV10's structures, and not those methods' own minima or saddles. RPBE has no dispersion term, so can put a state that dispersion binds, as it does a large adsorbed molecule, far too high.", "search_for_poses": "Poses of the whole molecule were proposed by the learned potential PET-MAD-S 1.6.0 and another learned potential, from 240 starts and by brief heating. DFT relaxed 6 of the lowest. The bound state is the lowest that stayed whole, of those and of the reactions' own starts, and a lower one may exist.", "search_for_reactions": "The sorts of reaction were chosen by rule, from the molecule's groups and the face's sites. Each was searched with the potential PET-MAD (PET-MAD-S 1.6, learned from r²SCAN without spin), with D3(BJ) added, from many docked starts at a few sites of each kind and from the lowest poses, by climbing from half-made bonds and by driving them. DFT followed the likeliest paths of the likeliest sorts, going by their tops and by how firmly their products are held. A product is its own path's, and a lower one may lie at another site. A saddle has a negative curvature in DFT, and was followed down on both sides. No barrier was searched for between the gas, the bound state and a path's own start. A lower path, or another reaction altogether, may exist.", "warnings": "The optimiser's points go through the program's interface for dynamics, which can warn of a trajectory's energy whenever the search jumps to an unrelated structure. A real change of electronic state at a given structure shows against its single point, and is then listed as a doubt.", "states": "All of these are r²SCAN+rVV10's, unless a key names another method. An atom's number is its place in the cell, and a bonded neighbour is any atom within about 1.3 times the sum of the covalent radii, which at a saddle can be a mere contact. Energies count from the surface before the step, with any arriving gas far away. An imaginary wavenumber is from DFT's curvature along a direction that the optimiser's model gave, so its size is a lower limit. Where a molecule has no bound empty level, its LUMO is a state of its box. A d band's centre is taken from 10 eV below the Fermi level to 5 eV above. The dipole is the whole cell's, and is positive where its positive end is on top. Lists of vibrations hold the other atoms still, and so can give a smaller imaginary one. Positions are those of the molecule and the atoms that hold it, with the vacuum along +z."}, "known_errors": ["This method's transition states missed our check against measurements: r²SCAN+rVV10 put 18 of 19, mostly of small molecules on silicon and metals, lower against the gas than experiments do, and was off by 0.38 eV on average (76% of their mean size, or 3.7 decades in a rate at 250 °C), and rev-vdW-DF2 by 0.30 eV (59%). A second check judged r²SCAN+rVV10's mean errors by pass marks that we fixed beforehand. Its measurements are mostly of small molecules, and its desorptions mostly of weakly bound ones, near 200 K. The 55 free-energy barriers to desorption from metals were 22% off, mostly too high, which passes, but is no better than guessing one value for all (rev-vdW-DF2 was 30% off, mostly too low, and misses). Without Au and Ag r²SCAN+rVV10's error is 32%, which would miss. The 31 on bare oxides and graphite were 18% off, which passes (rev-vdW-DF2 was 29% off, and misses). The 20 prefactors of desorption were 1.5 decades off, mostly too high, which only just passes, but is no better than guessing one value for all. The 16 free-energy barriers to a first reaction on metals were 26% off, mostly too low, which misses (rev-vdW-DF2 was 26% off, mostly too low, and misses). The 14 free-energy barriers to a layer's decomposition on metals were 51% off, mostly too high, which misses, and is no better than guessing one value for all (rev-vdW-DF2 was 50% off, and misses). The worst was four times too high, in a perfect layer that left its fragments no free site, and 3 more layers gave no value. The 10 chances that a precursor reacts at a collision were 4.2 decades off, too high in 8, which misses, and is no better than guessing one value for all (rev-vdW-DF2 was 4.0 decades off, too high in 8, and misses). About half of those references are our estimates from the dose that saturates a face, whereas the calculation is for its best site. The 12 chances that H₂ or CH₄ reacts at a collision with a metal were 1.6 decades off, too high in 12, which passes (rev-vdW-DF2 was 1.0 decades off, too high in 10, and passes). The 43 full layers' densities were 27% off, which misses. On metals the outcome was right for 42 of 43 molecules that react on heating, and 18 of 27 that leave whole, which misses. Another 5 of its slowest cases hadn't ended. No rate was checked for a precursor of Mo, Ru or Hf, on a native oxide, or for any precursor on a layer.", "In r²SCAN+rVV10, 39 bound states moved by 0.02 eV on average (1% of the binding), and by 0.2 eV at most. The tops of 34 fastest reactions moved by 0.11 eV (11% of the barrier): four were lower by 0.1 to 0.5 eV, and three were higher, the worst by 0.8 and 1.2 eV. Once a slower reaction's top fell by 0.5 eV, which made it the fastest. Both searches share their potentials and their rules for sites, so they can miss the same path.", "Outside the rates, energies are electronic ones, extrapolated to no smearing, with no zero-point, thermal or entropy terms and no spin–orbit coupling. They hold for this slab and coverage, and the slab's size wasn't varied for this case.", "The face is one ideal slab, without steps, defects or impurities other than any that its description names, and it carries one such molecule in each cell.", "These are calculated steps on ideal slabs, and no forecast of whether or where a film grows, even where the methods agree. A rule that we built on such steps called 22 of 50 published cases of selective deposition rightly (44%), where always saying “no selectivity” gets 25."], "binding": {"value": {"quantity": "adsorption energy, which is negative where it binds. With its sign turned it's the barrier to desorption, if none lies in the way of adsorption", "eV": {"r²SCAN+rVV10": -2.12, "optB88-vdW": -1.79, "rev-vdW-DF2": -1.8, "RPBE": -0.33}, "agreement": "The slab's 3 methods with dispersion agree on the sign, and span 0.33 eV, or 16% of r²SCAN+rVV10's value. RPBE, without dispersion, has the same sign as r²SCAN+rVV10."}, "relaxed_poses_above_the_lowest_in_r²SCAN+rVV10_eV": "0.00, 0.03 (it reacted), 0.06, 0.06, 0.08, 0.09. These are the relaxations' own energies, before any search for a lower magnetic state.", "held_by": "2 bonds between its B and the face's Mo, 1 bond between its H and the face's Mo and 2 bonds between its O and the face's Mo", "shortest_distances_Å": {"its B to the face's Mo": 2.29, "its H to the face's Mo": 1.82, "its O to the face's Mo": 2.27}, "its_most_stretched_bond": "B–H, by 16%", "states": {"the surface alone": {"bonded_neighbours_Å": {"Mo59": "10 Mo at 2.65 to 3.14"}, "bader_charges_e": {"Mo59": -0.07}, "work_function_eV": 4.74, "d_band_centres_from_the_fermi_level_eV": {"Mo59": -0.34}, "dipole_e_Å": 0.08}, "the free molecule": {"bonded_neighbours_Å": {"B65": "H66 1.19, O74 1.36, O67 1.36", "H66": "B65 1.19", "O67": "B65 1.36, C68 1.46"}, "bader_charges_e": {"B65": 2.23, "H66": -0.65, "O67": -1.34}, "homo_lumo_gap_eV": {"r²SCAN+rVV10": 6.58}}, "the bound molecule": {"bonded_neighbours_Å": {"Mo59": "H66 1.82, B65 2.29, 10 Mo at 2.69 to 3.19", "B65": "H66 1.38, O67 1.39, O74 1.49, Mo59 2.29, Mo63 2.73", "H66": "B65 1.38, Mo59 1.82", "O67": "B65 1.39, C68 1.45"}, "bader_charges_e": {"Mo59": 0.16, "B65": 1.41, "H66": -0.49, "O67": -1.34, "sum over the atoms from the gas": -0.71}, "work_function_eV": 3.65, "dipole_e_Å": 0.74}}, "vibrations": {"method": "r²SCAN+rVV10, harmonic, with imaginary wavenumbers written as negative", "moving_atoms": "C6H13BO2", "zero_point_energy_less_the_reactants_eV": -0.08, "wavenumbers_per_cm": [3131, 3115, 3113, 3106, 3090, 3085, 3068, 3056, 3033, 3012, 2987, 2967, 1652, 1506, 1491, 1489, 1479, 1470, 1465, 1456, 1449, 1405, 1395, 1381, 1381, 1354, 1275, 1260, 1217, 1201, 1178, 1129, 1102, 1013, 1002, 959, 947, 935, 927, 849, 822, 752, 701, 672, 660, 576, 531, 514, 444, 406, 391, 368, 353, 316, 311, 294, 281, 242, 226, 181, 157, 145, 109, 57, 51, 40]}, "positions_Å": "Mo59 0.00 -0.06 12.61; Mo60 -0.93 2.65 12.65; Mo63 2.72 0.00 12.63; Mo64 1.83 2.55 12.63; B65 0.91 0.91 14.47; H66 -0.26 0.17 14.39; O67 1.52 0.65 15.69; C68 1.66 1.86 16.47; C69 1.43 1.51 17.93; C70 3.08 2.39 16.28; C71 0.57 2.82 15.89; C72 0.90 4.29 15.92; C73 -0.83 2.55 16.43; O74 0.53 2.35 14.47; H75 1.44 2.41 18.55; H76 2.24 0.85 18.27; H77 0.49 0.98 18.07; H78 3.78 1.59 16.50; H79 3.25 2.71 15.25; H80 3.28 3.24 16.94; H81 1.05 4.62 16.95; H82 1.82 4.50 15.36; H83 0.08 4.87 15.49; H84 -1.07 1.49 16.40; H85 -0.91 2.90 17.46; H86 -1.55 3.10 15.82"}, "reactions": [{"sort": "scission of its B–H bond", "equation": "HBpin → B(pin)* + H*", "reacting_bonds": {"where_the_path's_search_began": "over one Mo atom", "bonds_to_break": ["B65–H66"], "pairs_that_the_search_drew_together": ["B65–Mo52", "H66–Mo52"]}, "outcome": "One saddle was found on the path.", "values": [{"quantity": "barrier, from the bound molecule to the highest saddle", "eV": {"r²SCAN+rVV10": 0.07, "optB88-vdW": 0.09, "rev-vdW-DF2": 0.08, "RPBE": 0.06}, "agreement": "The slab's 3 methods with dispersion span 0.02 eV, about a value near zero."}, {"quantity": "energy of the highest saddle, from the reactants apart", "eV": {"r²SCAN+rVV10": -2.05, "optB88-vdW": -1.71, "rev-vdW-DF2": -1.72, "RPBE": -0.27}, "agreement": "The slab's 3 methods with dispersion agree on the sign, and span 0.34 eV, or 17% of r²SCAN+rVV10's value. RPBE, without dispersion, has the same sign as r²SCAN+rVV10."}, {"quantity": "reaction energy with all the products on the surface, from the reactants apart", "eV": {"r²SCAN+rVV10": -2.34, "optB88-vdW": -1.98, "rev-vdW-DF2": -2.0, "RPBE": -0.54}, "agreement": "The slab's 3 methods with dispersion agree on the sign, and span 0.36 eV, or 15% of r²SCAN+rVV10's value. RPBE, without dispersion, has the same sign as r²SCAN+rVV10."}], "notes": ["In the potential, 1 of the 21 paths that were found reached the product with no saddle."], "states": [{"state": "the path's start", "is": "a minimum", "energy_eV": -2.12, "lengths_Å": {"B65–H66": 1.38, "B65–Mo52": 2.29, "H66–Mo52": 1.82}, "bonded_neighbours_Å": {"Mo52": "H66 1.82, B65 2.29, 10 Mo at 2.69 to 3.19", "B65": "H66 1.38, O74 1.39, O67 1.49, Mo52 2.29, Mo49 2.73", "H66": "B65 1.38, Mo52 1.82"}, "bader_charges_e": {"Mo52": 0.16, "B65": 1.41, "H66": -0.49, "sum over the atoms from the gas": -0.71}, "work_function_eV": 3.65, "dipole_e_Å": 0.74, "other_bonds_since_the_reactants": "Mo49–B65, Mo53–O67 and Mo56–O67 formed"}, {"state": "the saddle", "is": "a saddle", "energy_eV": -2.05, "lengths_Å": {"B65–H66": 1.71, "B65–Mo52": 2.23, "H66–Mo52": 1.79}, "imaginary_wavenumber_per_cm": 586, "bonded_neighbours_Å": {"Mo52": "H66 1.79, B65 2.23, 10 Mo at 2.67 to 3.21", "B65": "O74 1.38, O67 1.48, Mo52 2.23, Mo49 2.82", "H66": "Mo52 1.79"}, "bader_charges_e": {"Mo52": 0.19, "B65": 1.24, "H66": -0.36, "sum over the atoms from the gas": -0.78}, "work_function_eV": 3.64, "dipole_e_Å": 0.74, "other_bonds_since_the_reactants": "Mo49–B65, Mo53–O67 and Mo56–O67 formed"}, {"state": "the path's end", "is": "a minimum", "energy_eV": -2.34, "lengths_Å": {"B65–H66": 3.22, "B65–Mo52": 2.35, "H66–Mo52": 2.0}, "bonded_neighbours_Å": {"Mo52": "H66 2.00, B65 2.35, 10 Mo at 2.64 to 3.24", "B65": "O74 1.37, O67 1.48, Mo52 2.35, Mo49 2.46", "H66": "Mo51 1.93, Mo52 2.00, Mo63 2.06"}, "bader_charges_e": {"Mo52": 0.21, "B65": 1.07, "H66": -0.49, "sum over the atoms from the gas": -1.07}, "work_function_eV": 3.61, "dipole_e_Å": 0.76, "other_bonds_since_the_reactants": "Mo49–B65, Mo51–H66, Mo53–O67, Mo56–O67 and Mo63–H66 formed"}], "vibrations_at_its_top": {"method": "r²SCAN+rVV10, harmonic, with imaginary wavenumbers written as negative", "moving_atoms": "C6H13BO2", "zero_point_energy_less_the_reactants_eV": -0.16, "wavenumbers_per_cm": [3133, 3115, 3113, 3106, 3092, 3085, 3077, 3063, 3033, 3006, 2991, 2988, 1693, 1507, 1492, 1490, 1481, 1471, 1464, 1459, 1450, 1406, 1396, 1385, 1382, 1279, 1263, 1232, 1219, 1181, 1132, 1115, 1014, 1002, 961, 947, 937, 928, 853, 831, 760, 714, 668, 600, 578, 526, 517, 456, 404, 386, 369, 355, 318, 312, 297, 284, 243, 229, 175, 170, 144, 104, 60, 49, 42, -587]}, "positions_Å": {"the saddle": "Mo49 3.62 5.12 12.64; Mo52 4.46 2.53 12.61; Mo53 6.32 5.15 12.62; Mo56 7.36 2.58 12.64; B65 5.13 3.58 14.46; H66 5.08 1.90 14.16; O67 6.60 3.79 14.46; C68 7.03 3.92 15.89; C69 7.39 2.51 16.33; C70 8.23 4.84 15.96; C71 5.72 4.47 16.53; C72 5.60 5.98 16.44; C73 5.50 4.00 17.96; O74 4.67 3.89 15.71; H75 7.76 2.51 17.36; H76 8.17 2.12 15.68; H77 6.53 1.84 16.27; H78 9.09 4.37 15.47; H79 8.03 5.79 15.47; H80 8.50 5.03 17.00; H81 6.30 6.48 17.12; H82 5.79 6.34 15.43; H83 4.58 6.27 16.71; H84 5.42 2.92 18.02; H85 6.32 4.34 18.60; H86 4.58 4.43 18.34", "the path's end": "Mo49 3.63 5.09 12.65; Mo51 5.47 -0.02 12.61; Mo52 4.45 2.52 12.59; Mo53 6.33 5.16 12.60; Mo56 7.31 2.57 12.66; Mo63 2.71 0.00 12.60; B65 4.98 3.95 14.37; H66 4.18 0.90 13.73; O67 6.45 3.80 14.46; C68 6.83 3.88 15.91; C69 6.90 2.43 16.37; C70 8.16 4.57 16.04; C71 5.61 4.66 16.49; C72 5.77 6.17 16.39; C73 5.25 4.26 17.91; O74 4.51 4.27 15.62; H75 7.22 2.37 17.41; H76 7.63 1.90 15.76; H77 5.93 1.94 16.26; H78 8.95 3.95 15.61; H79 8.17 5.53 15.52; H80 8.40 4.74 17.09; H81 6.50 6.55 17.11; H82 6.08 6.48 15.39; H83 4.80 6.64 16.59; H84 4.97 3.21 17.96; H85 6.08 4.44 18.58; H86 4.40 4.86 18.24"}}, {"sort": "scission of one of its C–H bonds", "equation": "HBpin → C₆H₁₂BO₂* + H*, by C–H scission", "reacting_bonds": {"where_the_path's_search_began": "at a C bonded to one C and three H, with the molecule's H brought to a Mo atom bonded to ten Mo, and its C to a Mo atom bonded to ten Mo", "bonds_to_break": ["C72–H83"], "pairs_that_the_search_drew_together": ["H83–Mo53", "C72–Mo56"]}, "outcome": "One saddle was found on the path. The product has a lower form, which a learned potential found and DFT relaxed, and the way to it wasn't calculated. The reaction energy is that form's.", "values": [{"quantity": "barrier, from the bound molecule to the highest saddle", "eV": {"r²SCAN+rVV10": 0.7, "optB88-vdW": 0.78, "rev-vdW-DF2": 0.67, "RPBE": 0.94}, "agreement": "The slab's 3 methods with dispersion span 0.11 eV, or 16% of r²SCAN+rVV10's value."}, {"quantity": "energy of the highest saddle, from the reactants apart", "eV": {"r²SCAN+rVV10": -1.42, "optB88-vdW": -1.02, "rev-vdW-DF2": -1.13, "RPBE": 0.61}, "agreement": "The slab's 3 methods with dispersion agree on the sign, and span 0.40 eV, or 28% of r²SCAN+rVV10's value. RPBE, without dispersion, has the opposite sign to r²SCAN+rVV10."}, {"quantity": "reaction energy with all the products on the surface, from the reactants apart", "eV": {"r²SCAN+rVV10": -2.65, "optB88-vdW": -2.16, "rev-vdW-DF2": -2.27, "RPBE": -0.43}, "agreement": "The slab's 3 methods with dispersion agree on the sign, and span 0.49 eV, or 18% of r²SCAN+rVV10's value. RPBE, without dispersion, has the same sign as r²SCAN+rVV10."}], "states": [{"state": "the saddle", "is": "a saddle", "energy_eV": -1.42, "lengths_Å": {"C72–H83": 1.54, "H83–Mo53": 2.13, "C72–Mo56": 2.4}, "imaginary_wavenumber_per_cm": 994, "bonded_neighbours_Å": {"Mo53": "H83 2.13, 10 Mo at 2.62 to 3.18", "Mo56": "H83 1.85, C72 2.40, 10 Mo at 2.71 to 3.17", "C72": "H81 1.09, H82 1.09, C71 1.52, Mo56 2.40", "H83": "Mo56 1.85, Mo52 2.10, Mo53 2.13"}, "bader_charges_e": {"Mo53": 0.03, "Mo56": 0.24, "C72": -0.24, "H83": -0.22, "sum over the atoms from the gas": -1.13}, "work_function_eV": 3.54, "dipole_e_Å": 0.8, "other_bonds_since_the_reactants": "Mo51–B65, Mo51–O67, Mo52–O74, Mo52–H83, Mo63–B65 and Mo63–H66 formed"}, {"state": "the settled product", "bonded_neighbours_Å": {"Mo53": "H83 1.92, 10 Mo at 2.67 to 3.20, C72 2.68", "Mo56": "C72 2.24, 10 Mo at 2.67 to 3.16", "C72": "H82 1.10, H81 1.12, C71 1.54, Mo56 2.24, Mo53 2.68", "H83": "Mo53 1.92, Mo54 2.03, Mo49 2.04"}, "bader_charges_e": {"Mo53": 0.25, "Mo56": 0.25, "C72": -0.39, "H83": -0.5}, "work_function_eV": 3.59, "dipole_e_Å": 0.76}]}], "rates": {"about": "Rates are by transition-state theory, from each named method's energies on r²SCAN+rVV10's structures, with a value for each temperature. The spread is the range of the methods' logarithms. rev-vdW-DF2 and optB88-vdW are close kin, so their agreement shows little. Gases are ideal, with their translation, rigid rotation, symmetry number and spin. Calculated vibrations are r²SCAN+rVV10's harmonic ones, of the whole molecule and of the surface's light atoms that it engages. A small imaginary one counts as real, and any under 50 cm⁻¹ is raised to that. Estimated vibrations come from a rule of ours, which turns a gas's rigid motions into soft vibrations and is fitted to calculated ones, so their prefactors are only typical ones. On 919 calculated states, most of them outside that fit, it misses the free energy's thermal part by 12% on average (about 13-fold in a rate at 280 °C), and by far more with bulky ligands, so it's shifted to match a like calculated state where there is one. Every site is taken to cover 0.2 nm², to match the calculated one, to ignore its neighbours and to trap each molecule that strikes it while it's empty. Desorption follows from that by detailed balance. “At once” marks a constant over kT/h, about 10¹³ s⁻¹, where this theory fails and no spread is given. A reaction's rate is how fast an unreacted site is converted for good, if that were its only reaction. A product can fall back until its by-product leaves, or until a further step uses it up, which is assumed to take a second. Only the time that a site spends unreacted is counted, so a rate can exceed that step's. An H atom that splits off an arriving molecule on a metal is assumed not to return. The rate includes the wait for a molecule, so it can't exceed the collisions, and methods that all reach that limit may still differ on the barrier. Tunnelling, other conformers and a weakly bound molecule's free gliding are left out, so the spread isn't the whole error. These are single steps on an ideal face, and not rates of growth.", "celsius": [150, 250, 350, 450], "gas_pressure_Pa": 10, "log10_collisions_with_a_site_per_second": [4.4, 4.3, 4.3, 4.2], "the_whole_molecule": {"vibrations": "calculated", "entropy_of_adsorption_J_per_mol_K_at_250_C_and_1_bar": -181, "desorption": {"log10_prefactor_per_second_at_250_C": 17.5, "arrhenius_activation_energy_eV_at_250_C": {"r²SCAN+rVV10": 2.11, "rev-vdW-DF2": 1.8, "optB88-vdW": 1.79}, "log10_rate_constant_per_second": {"r²SCAN+rVV10": [-7.6, -2.8, 0.4, 2.8], "rev-vdW-DF2": [-3.9, 0.2, 3.0, 4.9], "optB88-vdW": [-3.8, 0.3, 3.1, 5.0], "spread": [3.8, 3.1, 2.7, 2.2]}}, "log10_share_of_sites_taken_if_it_did_not_react": {"r²SCAN+rVV10": [0.0, 0.0, 0.0, 0.0], "rev-vdW-DF2": [0.0, 0.0, 0.0, -0.8], "optB88-vdW": [0.0, 0.0, 0.0, -0.8], "spread": [0.0, 0.0, 0.0, 0.8]}}, "reactions": [{"equation": "HBpin → B(pin)* + H*", "note": "By r²SCAN+rVV10 at 150 °C its H could return within a second, so its rate holds only if that H is carried off.", "vibrations": "calculated", "over_its_transition_state_from_the_bound_molecule": {"log10_rate_constant_per_second": {"r²SCAN+rVV10": ["at once", "at once", 13.1, 13.2], "rev-vdW-DF2": [12.8, 12.9, 13.0, 13.1], "optB88-vdW": [12.8, 12.9, 13.0, 13.0], "spread": [null, null, 0.1, 0.2]}}, "log10_reverse_rate_constant_per_second": {"r²SCAN+rVV10": [9.5, 10.2, 10.7, 11.0], "rev-vdW-DF2": [9.7, 10.3, 10.7, 11.1], "optB88-vdW": [9.7, 10.3, 10.8, 11.1], "spread": [0.2, 0.1, 0.1, 0.1]}, "log10_chance_that_a_colliding_molecule_reacts_before_it_leaves": {"r²SCAN+rVV10": [0.0, 0.0, 0.0, 0.0], "rev-vdW-DF2": [0.0, 0.0, 0.0, 0.0], "optB88-vdW": [0.0, 0.0, 0.0, 0.0], "spread": [0.0, 0.0, 0.0, 0.0]}, "log10_rate_per_site_per_second_if_it_were_the_only_reaction": {"r²SCAN+rVV10": [4.4, 4.3, 4.3, 4.2], "rev-vdW-DF2": [4.4, 4.3, 4.3, 4.2], "optB88-vdW": [4.4, 4.3, 4.3, 4.2], "spread": [0.0, 0.0, 0.0, 0.0]}}, {"equation": "HBpin → C₆H₁₂BO₂* + H*, by C–H scission", "vibrations": "calculated and estimated", "over_its_transition_state_from_the_bound_molecule": {"log10_prefactor_per_second_at_250_C": 13.4, "log10_rate_constant_per_second": {"r²SCAN+rVV10": [6.1, 7.5, 8.4, 9.1], "rev-vdW-DF2": [6.5, 7.8, 8.7, 9.3], "optB88-vdW": [5.2, 6.8, 7.8, 8.6], "spread": [1.3, 1.0, 0.9, 0.7]}}, "log10_rate_per_site_per_second_if_it_were_the_only_reaction": {"r²SCAN+rVV10": [4.3, 4.3, 4.3, 4.2], "rev-vdW-DF2": [4.4, 4.3, 4.3, 4.2], "optB88-vdW": [4.3, 4.3, 4.3, 4.2], "spread": [0.1, 0.0, 0.0, 0.0]}}]}, "run_times": ["placing of the adsorbate's starts, by geometry alone: 4 s on 4 vCPUs (AMD EPYC).", "relaxations with a learned potential, and not DFT, 2 runs (86 atoms): 2 to 31 s each on one shared H100.", "anneals by molecular dynamics, and relaxations with a learned potential, and not DFT, 3 runs (86 atoms): 42 to 58 s each on one shared H100.", "search for poses with the learned potential PET-MAD-S 1.6.0 and D3 (86 atoms): 1,109 s on 16 vCPUs (AMD EPYC).", "r²SCAN+rVV10 relaxation, with the learned potential PET-MAD choosing the steps, 8 runs (64 to 86 atoms): 94 to 1,168 s each on 16 vCPUs (AMD EPYC, Intel Xeon).", "r²SCAN+rVV10 single point, with a search for lower electronic states, 9 runs (64 to 86 atoms): 610 to 1,989 s each on 16 vCPUs (AMD EPYC, Intel Xeon).", "r²SCAN+rVV10 relaxation of a molecule in the DFT code, with the learned potential PET-MAD choosing the steps (22 atoms): 32 s on 8 vCPUs (AMD EPYC).", "r²SCAN+rVV10 single point of a molecule in the DFT code, with a search for lower electronic states (22 atoms): 33 s on 8 vCPUs (AMD EPYC).", "search for the step's paths with the learned potential PET-MAD and D3(BJ), 2 runs (86 atoms): 1,256 to 2,660 s each on 16 vCPUs (AMD EPYC).", "r²SCAN+rVV10 search for saddles and their ends in the DFT code, with the learned potential PET-MAD choosing the steps, 2 runs (86 atoms): 2,416 to 6,578 s each on 32 vCPUs (AMD EPYC, Intel Xeon).", "rev-vdW-DF2 single point of a molecule in the DFT code, with a search for lower electronic states (22 atoms): 24 s on 8 vCPUs (AMD EPYC).", "optB88-vdW single point of a molecule in the DFT code, with a search for lower electronic states (22 atoms): 23 s on 8 vCPUs (AMD EPYC).", "RPBE single point of a molecule in the DFT code, with a search for lower electronic states (22 atoms): 15 s on 8 vCPUs (AMD EPYC).", "rev-vdW-DF2 single point, with a search for lower electronic states, 3 runs (64 to 86 atoms): 327 to 662 s each on 16 vCPUs (AMD EPYC, Intel Xeon).", "optB88-vdW single point, with a search for lower electronic states, 3 runs (64 to 86 atoms): 302 to 1,061 s each on 16 vCPUs (AMD EPYC, Intel Xeon).", "RPBE single point, with a search for lower electronic states, 3 runs (64 to 86 atoms): 357 to 497 s each on 16 vCPUs (AMD EPYC).", "rev-vdW-DF2 single points on 3 structures in the DFT code, with a search for lower electronic states, 2 runs (86 atoms): 1,064 to 3,890 s each on 16 vCPUs (AMD EPYC, Intel Xeon).", "optB88-vdW single points on 3 structures in the DFT code, with a search for lower electronic states, 2 runs (86 atoms): 1,071 to 1,310 s each on 16 vCPUs (AMD EPYC).", "RPBE single points on 3 structures in the DFT code, with a search for lower electronic states, 2 runs (86 atoms): 1,173 to 2,302 s each on 16 vCPUs (Intel Xeon).", "r²SCAN+rVV10 force constants by finite differences in the DFT code, 6 runs (86 atoms): 2,937 to 9,255 s each on 16 vCPUs (AMD EPYC, Intel Xeon).", "r²SCAN+rVV10 force constants by finite differences in the DFT code (22 atoms): 906 s on 8 vCPUs (AMD EPYC)."]}